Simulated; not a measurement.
{"formula": "Hf7TiO16", "space_group": "P1", "property": "a calculation that gave no result", "of": {"calculation": "the vibrations' shifts with pressure"}, "method": {"name": "the vibrations' shifts with pressure, for the crystal as relaxed in r²SCAN", "program": "dft"}, "notes": ["The remaining notes are on the crystal's structure and ground state.", "In a wide-gap oxide of Ti, V, Nb, Ta, Mo or W, the gap in r²SCAN is typically 0 to 15% below the measured edge of absorption, by our tests."], "structure": {"cell": {"a": 7.06, "b": 7.124, "c": 7.235, "alpha": 118.87, "beta": 119.17, "gamma": 90.49}, "sites": [["Hf", "1a", 0, 0, 0], ["Hf", "1a", 0.0075, 0.5163, 0.0634], ["Hf", "1a", 0.0269, 0.5351, 0.5632], ["Hf", "1a", 0.4781, 0.4805, 0.4979], ["Hf", "1a", 0.4913, 0.5043, 0.9958], ["Hf", "1a", 0.5164, 0.0303, 0.5565], ["Hf", "1a", 0.9709, 0.9864, 0.4948], ["Ti", "1a", 0.5167, 0.0335, 0.071], ["O", "1a", 0.0901, 0.3517, 0.2545], ["O", "1a", 0.1578, 0.5201, 0.8902], ["O", "1a", 0.1704, 0.915, 0.8098], ["O", "1a", 0.2937, 0.1664, 0.6597], ["O", "1a", 0.3516, 0.706, 0.3921], ["O", "1a", 0.3646, 0.1249, 0.3001], ["O", "1a", 0.3793, 0.6273, 0.7487], ["O", "1a", 0.4819, 0.3355, 0.1593], ["O", "1a", 0.5891, 0.8594, 0.2433], ["O", "1a", 0.6491, 0.0246, 0.9026], ["O", "1a", 0.6568, 0.4096, 0.7998], ["O", "1a", 0.8001, 0.6686, 0.6678], ["O", "1a", 0.8363, 0.2129, 0.3938], ["O", "1a", 0.8638, 0.6293, 0.3029], ["O", "1a", 0.8755, 0.1294, 0.7555], ["O", "1a", 0.9851, 0.8443, 0.1669]], "relaxed_in": "r²SCAN", "starting_structure": "an ordered model of a disordered alloy, made by putting other elements into a structure from the Materials Project or the Crystallography Open Database and relaxing it with the learned potential PET-OMat"}, "ground_state": {"method": "r²SCAN", "program": "dft", "energy_above_hull_meV_per_atom": 38, "magnetic_order": "none"}, "notes_on_the_results": {"notes": ["No shifts with pressure are given, since the structure rearranges, with atoms moving by up to 0.13 Å."]}, "run_times": {"this_calculation": ["r²SCAN relaxation in a fixed cell, 11 runs (24 atoms, 150 k-points): from 80 s (3 steps) to 2.3 min (6 steps) on 16 vCPUs (AMD EPYC), summing to 23 min."]}}